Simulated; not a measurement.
{"formula": "Ti2CoIn", "space_group": "C2/m", "property": "magnetic ground state among collinear orders", "method": {"name": "r²SCAN", "program": "dft", "known_error": "On metals of V to Ni other than oxides and halides in our tests, it told rightly whether a magnet has a net moment or is an antiferromagnet in 82 of 96, made strong magnets' net moments 14% too large on average, and gave moments to 13 of 22 that have no magnetic order. Its competing phases and elements may have used any of our builds. Put on one zero, their energies agreed within 0.13 meV per atom in nine of ten, but about one magnetic run in fifty ended in another state."}, "notes": ["The moments are spins alone, and a site's is that within a sphere whose radius is about 0.4 of its atom's shortest bond.", "A label such as Ti1 counts that element's sites, in the structure's order.", "r²SCAN puts the magnetic metals Cr, Fe and Co too low in energy beside many of their compounds, so one that has been made can seem unstable, most of all where that element is among its competing phases.", "Plain r²SCAN's moments in the antiferromagnetic metals that we tested were about right where the measured ones are large, but 1 to 2 μB too high where those are about 2 μB or less. Plain r²SCAN also gives moments, small or large, to many metals that have no magnetic order."], "caution": "Some of these results are doubtful; see the notes after them.", "structure": {"cell": {"a": 12.649, "b": 3.063, "c": 6.955, "beta": 96.73}, "sites": [["Ti", "4i", 0.057, 0, 0.3115], ["Ti", "4i", 0.2363, 0, 0.6641], ["Co", "4i", 0.4063, 0, 0.4201], ["In", "4i", 0.3807, 0, 0.0332]], "relaxed_in": "r²SCAN", "starting_structure": "a calculated one from the Alexandria database"}, "values": {"magnetic_order": "antiferromagnetic", "kind_of_order_is_decided_in_this_method": false, "net_moment_μB_per_formula_unit": 0.0, "site_moments_μB": {"Ti1": [0.13, -0.13], "Ti2": [0.07, -0.07], "Co": [0.7, -0.7]}, "list_of_orders": [{"order": "the ground state's order (spins opposed in none of the Co–Co pairs at 2.50 Å, none at 4.51 Å, none at 6.52 Å and all at 6.56 Å)", "energy_meV_per_magnetic_atom": -0.7}, {"order": "parallel spins", "energy_meV_per_magnetic_atom": 0}, {"order": "spins opposed in none of the Co–Co pairs at 2.50 Å, all at 4.51 Å, all at 6.52 Å and all at 6.56 Å", "energy_meV_per_magnetic_atom": 0.3}, {"order": "spins opposed in all of the Co–Co pairs at 2.50 Å, all at 4.51 Å, none at 6.52 Å and all at 6.56 Å", "energy_meV_per_magnetic_atom": 0.8}]}, "ground_state": {"method": "r²SCAN", "program": "dft", "energy_above_hull_meV_per_atom": 84}, "notes_on_the_results": {"notes": ["By their coarse meshes of k-points, the list's energies can be several meV off.", "The magnetic order is undecided, since the lowest states are too close to rank with confidence. One of them has a net moment of 0.4 μB per formula unit, and the values are for another. Spins are parallel out to 6.51 Å, and opposed in all of the Co–Co pairs at 6.56 Å and in none at 6.62 Å. The spins form (001) layers 1.1 to 5.8 Å apart, two up and two down.", "This is the lowest state found from 14 collinear starts. The list's distances and energies, per Co, are from rougher runs with fewer k-points, on the structure relaxed from parallel spins. With the two compared states relaxed and with the full k-points, this state lies 1.3 meV per Co below parallel spins. The list leaves out further states, from +1.1 up."]}}